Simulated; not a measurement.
{"formula": "La2FeIr2", "space_group": "Immm", "property": "Bader charges", "method": {"name": "r²SCAN, with Bader's analysis of the density", "program": "our DFT code", "known_error": "In our tests on over 100 crystals, our DFT code's and VASP's mean charges of an element differed by 0.01 e in the median, and by about 0.3 e at most, in perchlorates, where our DFT code's match a calculation with all the electrons."}, "notes": ["A Bader charge is not an oxidation state: in a salt it's usually smaller, and in an alloy it also counts how the atoms share the space.", "Our own script averages the atoms' charges, and gives any maximum of the density on a bond between two like atoms of a non-metal or metalloid to those atoms.", "Electrons between the atoms, as in an electride, count as an atom's unless the density has a maximum there.", "The values leave out spin–orbit coupling.", "The remaining notes are on the crystal's structure and ground state.", "r²SCAN puts the magnetic metals Cr, Fe and Co too low in energy beside many of their compounds, so one that has been made can seem unstable, most of all where that element is among its competing phases.", "r²SCAN can give a metal moments that are too large, or that the real one lacks, and can choose the wrong order."], "structure": {"cell": {"a": 4.164, "b": 5.902, "c": 8.898}, "sites": [["La", "4i", 0, 0, 0.3039], ["Fe", "2b", 0, 0.5, 0.5], ["Ir", "4g", 0, 0.2464, 0]], "relaxed_in": "r²SCAN", "starting_structure": "a calculated one from the Alexandria database"}, "values": {"mean_charges_e": {"La": 1.39, "Fe": 0.25, "Ir": -1.52}, "mean_basin_volumes_Å3": {"La": 21.5, "Fe": 15.8, "Ir": 25.3}}, "ground_state": {"method": "r²SCAN", "program": "our DFT code", "energy_above_hull_meV_per_atom": 63, "magnetic_order": "antiferromagnetic"}, "run_times": {"this_property": ["Our DFT code, r²SCAN single point with Bader charges (10 atoms, 432 k-points, spin-polarised): 83 s on 16 vCPUs (Intel Xeon)."]}}